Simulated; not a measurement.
{"material": "P-6m2 LiPd(10-10) on Cmcm ZrTe₅(010)", "family": "joints between two conductors", "design": {"substrate": "ZrTe5", "film": "LiPd", "fit": 1}, "method": "One abrupt interface between two stoichiometric slabs in vacuum, at 0 K, with the film strained to the substrate. Indices are on the axes of each space group's standard setting. Each crystal was relaxed beforehand in r²SCAN+rVV10 in VASP. The learned potential PET-MAD ranked its faces and endings, and with D3 chose the arrangement, and but for magnetic metals and some other magnets set the film's thinning and inner displacements and each slab's far face, which DFT holds as they are. r²SCAN+rVV10 in our DFT code (PAW, 480 eV, dipole correction) relaxed up to 6 Å on each side of the interface, and the same atoms of each slab alone, for up to three pairs of endings. The values are those of the pair with the highest work of separation less the cost of its two cuts, which is the potential's less what the bare slabs gain in DFT.", "check_against_measurements": {"summary": "The works were compared with published values for 30 pairs. The 6 pairs of solid elements, whose values rest on estimated surface energies, were 0.27 J/m² off (root mean square), but the 24 of a metal on a carbide, nitride or boride, mostly measured as liquid drops and then raised by 28% (the median by which the solid metals' calculated surface energies exceed their liquids' measured surface tensions), were 1.3 J/m² too high on average, and their differences hardly beat predicting none (1.15 against 1.26 J/m²). The work functions of 41 faces, nearly all of elements, were 0.31 eV off, and 0.11 eV too low on average. Works between other compounds, and the distance, are unchecked. About a fifth of the library was added after this comparison: most of its magnets, ordered alloys and semimetals, every crystal of over 24 atoms, and those with Pr, Nd or a noble gas.", "properties": {"work of separation": {"bar": "missed, with an error in a change of 1.18 J/m², against a bar of 0.45 and 1.44 for predicting no change", "least_change_taken_as_resolved": "1.45 J/m²"}, "contact potential": {"bar": "missed, with an error in a change of 0.41 eV, against a bar of 0.30 and 0.82 for predicting no change", "least_change_taken_as_resolved": "0.45 eV"}}}, "warnings": ["Nothing tests how far the two crystals would react in time, or whether this interface could be grown. Other faces, endings or oxygen contents can give very different values."], "caution": "Some of these results are doubtful; see the notes after them.", "substrate": {"formula": "ZrTe5", "space_group": "Cmcm", "lattice_lengths_A": [4.016, 14.85, 13.684], "face": "(010)", "cells_in_the_ending": 1, "outer_planes_before_relaxing": "Te₂, ZrTe at 1.6 Å, Te₂ at 2.1 Å", "on_the_relaxed_bare_face": "each element's outermost atom lies at a depth of 0.0 Å for Te and 1.7 Å for Zr", "bare_work_function_eV": 4.51}, "film": {"formula": "LiPd", "space_group": "P-6m2", "lattice_lengths_A": [2.76, 2.76, 4.127], "face": "(10-10)", "cells_in_the_ending": 1, "outer_planes_before_relaxing": "Pd, Li at 0.8 Å, Pd at 2.4 Å", "on_the_relaxed_bare_face": "each element's outermost atom lies at a depth of 0.0 Å for Pd and 0.5 Å for Li", "note": "The lattice lengths are the unstrained crystal's, and the bare levels the strained film's.", "bare_work_function_eV": 4.6}, "fit": "5 cells of LiPd(10-10) on 1 of ZrTe₅(010), with [0001] along [100], in 55.0 Å² and 74 atoms; the film is strained by −0.9% and −2.7% in the plane and +1.2% along its normal", "values": {"work_of_separation_J_per_m2": 1.29, "shortest_distance_across_A": 2.57, "contact_potential_eV": 0.09}, "standard_errors": {"contact_potential_eV": 0.12}, "definitions": {"work_of_separation_J_per_m2": "The energy to part the interface into two relaxed slabs, with the film still strained.", "shortest_distance_across_A": "The shortest distance between an atom of the substrate and one of the film.", "contact_potential_eV": "The film's work function less the substrate's, on the bare faces that join.", "standard_errors": "Rough allowances for tied endings, a field in a slab, charge in r²SCAN's bands or a semimetal's gap on the k-mesh. They aren't statistical, and leave out the method's own error."}, "search": ["the learned potential PET-MAD, with D3's dispersion, relaxed 32 placings, and has a work of separation of 1.54 J/m² for this one", "ZrTe₅ ends, before relaxing and in one cell of its face, in Te₂, ZrTe at 1.6 Å, Te₂ at 2.1 Å", "LiPd ends, before relaxing and in one cell of its face, in Pd, Li at 0.8 Å, Pd at 2.4 Å"], "other_endings": [], "bonding": "shortest distance across 2.57 Å (Li–Te, the film's atom first); contacts within 1.17 times their covalent radii and 0.7 Å of both atoms' shortest: Li–Te 5.5 per nm² at 2.57–2.85 Å, Pd–Te 14.6 per nm² at 2.63–3.02 Å, Pd–Zr 1.8 per nm² at 3.10 Å", "structure": {"cell_A": [[4.016, 0.0, 0.0], [0.0, 13.684, 0.0], [0.0, 0.0, 38.4]], "symbols": "Te Te Te Zr Te Te Te Te Zr Te Te Te Te Te Te Zr Te Te Te Te Zr Te Te Te Li Pd Li Pd Li Pd Li Pd Li Pd Li Pd Li Pd Li Pd Li Pd Li Pd Li Pd Li Pd Li Pd Li Pd Li Pd Li Pd Li Pd Li Pd Li Pd Li Pd Li Pd Li Pd Li Pd Li Pd Li Pd", "substrate_atoms": 24, "positions_from_the_learned_potential_A": [[2.0, 2.04, 7.01], [2.0, 4.79, 7.01], [4.01, 10.27, 8.41], [4.01, 3.42, 8.7], [2.0, 7.71, 9.1], [2.0, 12.81, 9.1], [4.01, 5.96, 10.28], [4.01, 0.89, 10.28], [2.01, 10.26, 10.64], [2.0, 3.43, 10.93], [4.02, 11.64, 12.33], [4.02, 8.88, 12.33], [0.0, 2.04, 14.38], [0.0, 4.8, 14.38], [2.01, 10.67, 15.71], [2.01, 3.49, 16.08], [4.01, 8.06, 15.95], [4.0, 12.99, 16.55], [2.0, 6.21, 17.08], [2.0, 1.13, 17.85], [4.01, 10.3, 17.93], [4.01, 3.99, 18.4], [2.0, 11.86, 19.44], [2.0, 8.43, 19.17], [2.0, 1.41, 31.39], [4.01, 0.04, 30.38], [2.0, 0.05, 28.87], [4.01, 1.41, 28.0], [2.0, 1.41, 26.43], [4.0, 0.06, 25.63], [1.99, 0.19, 24.09], [4.01, 1.41, 23.11], [2.0, 12.56, 21.92], [4.01, 0.03, 20.77], [2.0, 4.14, 31.39], [4.01, 2.78, 30.38], [2.0, 2.78, 28.87], [4.01, 4.15, 28.0], [2.0, 4.14, 26.43], [4.0, 2.78, 25.54], [2.0, 2.8, 23.87], [4.0, 4.15, 23.12], [2.0, 1.42, 21.24], [4.01, 2.74, 20.74], [2.0, 6.88, 31.39], [4.01, 5.51, 30.38], [2.0, 5.52, 28.87], [4.01, 6.88, 28.0], [2.0, 6.88, 26.43], [4.0, 5.5, 25.57], [2.0, 5.48, 23.97], [4.01, 6.86, 23.16], [2.0, 4.16, 21.33], [4.01, 5.54, 20.7], [2.0, 9.62, 31.39], [4.01, 8.25, 30.38], [2.0, 8.26, 28.87], [4.01, 9.62, 28.0], [2.0, 9.62, 26.43], [4.01, 8.23, 25.61], [2.0, 8.21, 24.01], [4.0, 9.62, 23.3], [2.0, 6.87, 21.54], [4.01, 8.32, 20.83], [2.0, 12.35, 31.39], [4.01, 10.99, 30.38], [2.0, 10.99, 28.87], [4.01, 12.36, 28.0], [2.0, 12.36, 26.43], [4.0, 10.99, 25.65], [2.0, 10.99, 24.08], [4.0, 12.38, 23.33], [2.0, 9.71, 21.69], [4.01, 11.02, 20.95]], "relaxed_positions_A": [[2.0, 2.04, 7.01], [2.0, 4.79, 7.01], [4.01, 10.27, 8.41], [4.01, 3.42, 8.7], [2.0, 7.71, 9.1], [2.0, 12.81, 9.1], [4.01, 5.96, 10.28], [4.01, 0.89, 10.28], [2.01, 10.26, 10.64], [2.0, 3.43, 10.93], [4.02, 11.64, 12.33], [4.02, 8.88, 12.33], [0.0, 2.04, 14.38], [0.0, 4.8, 14.38], [2.0, 10.69, 15.71], [2.01, 3.5, 16.08], [4.01, 8.11, 15.95], [4.01, 13.01, 16.59], [2.0, 6.22, 17.08], [2.01, 1.17, 17.94], [4.01, 10.32, 17.94], [4.01, 4.04, 18.41], [2.0, 11.89, 19.45], [2.0, 8.48, 19.19], [2.0, 1.4, 31.44], [4.01, 0.03, 30.43], [2.0, 0.04, 28.92], [4.01, 1.4, 28.05], [2.0, 1.4, 26.48], [4.01, 0.06, 25.67], [2.0, 0.18, 24.11], [4.01, 1.4, 23.14], [2.0, 12.55, 21.93], [4.01, 0.0, 20.8], [2.0, 4.14, 31.44], [4.01, 2.77, 30.43], [2.0, 2.77, 28.92], [4.01, 4.14, 28.05], [2.0, 4.14, 26.48], [4.01, 2.77, 25.57], [2.0, 2.79, 23.92], [4.01, 4.14, 23.15], [2.0, 1.4, 21.27], [4.01, 2.73, 20.72], [2.0, 6.87, 31.44], [4.01, 5.5, 30.43], [2.0, 5.51, 28.92], [4.01, 6.87, 28.05], [2.0, 6.87, 26.48], [4.01, 5.49, 25.61], [2.0, 5.47, 23.99], [4.01, 6.86, 23.2], [2.0, 4.13, 21.37], [4.01, 5.51, 20.71], [2.0, 9.61, 31.44], [4.01, 8.24, 30.43], [2.0, 8.25, 28.92], [4.01, 9.61, 28.05], [2.0, 9.61, 26.48], [4.01, 8.22, 25.65], [2.0, 8.19, 24.03], [4.01, 9.61, 23.34], [2.0, 6.84, 21.53], [4.01, 8.3, 20.89], [2.0, 12.35, 31.44], [4.01, 10.98, 30.43], [2.0, 10.98, 28.92], [4.01, 12.35, 28.05], [2.0, 12.35, 26.48], [4.01, 10.98, 25.69], [2.0, 10.98, 24.11], [4.01, 12.36, 23.36], [2.0, 9.7, 21.73], [4.01, 11.01, 20.96]], "largest_force_eV_per_A": 0.029}, "notes_on_the_results": {"warnings": ["ZrTe₅ has few states at its Fermi level, which its faces, strain or doping can therefore move, and it's calculated without spin–orbit coupling. On this k-mesh its slab shows a gap of 0.24 eV, within which that level is unsure, and the standard errors allow half of it."]}, "run_times": ["structure search with the learned potential PET-MAD and D3 (74 atoms): 121 s on 16 vCPUs (AMD EPYC).", "r²SCAN+rVV10 relaxation of a slab in our DFT code, 3 runs (24 to 74 atoms): 27 to 140 s each on 16 vCPUs (AMD EPYC, Intel Xeon).", "r²SCAN+rVV10 single point of a slab in our DFT code, 3 runs (24 to 74 atoms): 60 to 436 s each on 16 vCPUs (AMD EPYC, Intel Xeon)."]}